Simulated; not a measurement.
{"formula": "NbTe2", "space_group": "R3m", "property": "magnetic ground state among collinear orders", "method": {"name": "r²SCAN+rVV10", "program": "dft", "known_error": "On metals with no moment on V to Ni or in an f shell in our tests, it told rightly whether a magnet has a net moment or is an antiferromagnet in 4 of 7, gave moments to 7 of 18 that have no magnetic order, and made weak magnets' moments several times too large. Its competing phases and elements may have used one too. Put on one zero, their energies agreed within 0.13 meV per atom in nine of ten, but about one magnetic run in fifty ended in another state."}, "notes": ["The moments are spins alone, and a site's is that within a sphere whose radius is about 0.4 of its atom's shortest bond.", "The values with spin–orbit coupling rest on a further run, with no atom moved and the spins started along c. All the others leave it out.", "r²SCAN+rVV10 can give a metal moments that are too large, or that the real one lacks, and can choose the wrong order."], "caution": "Some of these results are doubtful; see the notes after them.", "structure": {"cell": {"a": 3.708, "c": 20.865}, "sites": [["Nb", "3a", 0, 0, 0], ["Te", "3a", 0, 0, 0.2464], ["Te", "3a", 0, 0, 0.4208]], "relaxed_in": "r²SCAN+rVV10", "starting_structure": "a calculated one from the Open Quantum Materials Database"}, "values": {"magnetic_order": "ferromagnetic", "kind_of_order_is_decided_in_this_method": false, "net_moment_μB_per_formula_unit": 0.86, "magnetisation_T": 0.12, "site_moments_μB": {"Nb": 0.61}, "spin_polarisation_at_fermi_level_percent": -51, "with_spin_orbit": {"sizes_of_spin_moments_μB": {"Nb": 0.59}, "net_spin_moment_μB_per_formula_unit": 0.83}, "without_it_on_the_same_k_points": {"sizes_of_spin_moments_μB": {"Nb": 0.61}, "net_spin_moment_μB_per_formula_unit": 0.86}, "list_of_orders": [{"order": "parallel spins", "energy_meV_per_magnetic_atom": 0}, {"order": "spins opposed in none of the Nb–Nb pairs at 3.71 Å and all at 7.28 Å", "energy_meV_per_magnetic_atom": 0.5}, {"order": "spins opposed in 1/3 of the Nb–Nb pairs at 3.71 Å and 1/6 at 7.28 Å (0.2 to 0.6 μB on Nb)", "energy_meV_per_magnetic_atom": 3.5}, {"order": "spins opposed in 2/3 of the Nb–Nb pairs at 3.71 Å and 2/3 at 7.28 Å (0.2 μB on Nb)", "energy_meV_per_magnetic_atom": 33}]}, "ground_state": {"method": "r²SCAN+rVV10", "program": "dft", "energy_above_hull_meV_per_atom": 0}, "notes_on_the_results": {"notes": ["By their coarse meshes of k-points, the list's energies can be several meV off.", "The polarisation is averaged over about 0.1 eV, and is negative since it favours the minority spin.", "The magnetic order is undecided, since the lowest states are too close to rank with confidence. One of them has opposed spins and no net moment, and the values are for another.", "This is the lowest state found from eight collinear starts. The list's distances and energies, per Nb, are from rougher runs with fewer k-points, on the structure relaxed from parallel spins. With the two compared states relaxed and with the full k-points, the best other state lies 0.9 meV per Nb higher. The list leaves out further states, from +33 up."]}}